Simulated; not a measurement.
{"formula": "C14H10N4O3", "space_group": "P-1", "property": "relaxed structure and formation energy", "method": {"name": "r²SCAN+rVV10", "program": "dft", "known_error": "On molecular and organic crystals with hydrogen in our tests, none with a Hubbard U, it put 14 formation energies 0.1 eV per atom below their measured enthalpies, and made volumes 5% too small, on average. Its competing phases and elements may have used any of our builds. Put on one zero, their energies agreed within 0.13 meV per atom in nine of ten, but about one magnetic run in fifty ended in another state."}, "notes": ["The hull is built from a list of measured and predicted phases of these elements, in the same method. Most of those were relaxed by a learned potential and then loosely by DFT, which in a few left the potential's cell as it was.", "The formation energy leaves out zero-point energy, which matters with so much hydrogen, and in our tests those of compounds rich in N–H bonds lay 0.06 to 0.19 eV per atom below their measured enthalpies.", "The cohesive energy is relative to free atoms, and not to free molecules.", "An organic compound can lie far above the hull and still keep, since its bonds change only over high barriers.", "The groups are judged by their atoms' distances, and leave out bonds to metals.", "A label such as C1 counts that element's sites, in the structure's order.", "The formation energy is relative to graphite, H₂ molecules, O₂ molecules and N₂ molecules.", "Our list of phases has no other structure of this formula, so none was compared."], "caution": "Some of these results are doubtful; see the notes after them.", "values": {"formation_energy_eV_per_atom": -0.074, "energy_above_hull_meV_per_atom": 334, "cohesive_energy_eV_per_atom": 5.2, "band_gap_eV": 1.63, "gap_is_direct": false, "least_direct_gap_eV": 1.74, "density_g_per_cm3": 1.61, "volume_Å3_per_atom": 9.42, "magnetic_order": "none", "covalent_groups_of_non_metals_per_formula_unit": {"C14H10N4O3": 1}, "dimensions_of_bonding": 0, "is_polar": false, "nearest_neighbours_Å": {"H–N": 1.03, "C–H": 1.08, "O–N": 1.23, "C–O": 1.24, "C–N": 1.31, "N–N": 1.31, "C–C": 1.38}, "neighbours": {"C1, C7, C9, C10, C11, C12, C13 and C14": "1 H at 1.08 to 1.09 Å and 2 C at 1.38 to 1.40 Å (C–C–C 117 to 121°)", "C2, C4, C5 and C8": "1 N at 1.31 to 1.45 Å and 2 C at 1.39 to 1.47 Å", "C3": "3 C (1 at 1.38, 1 at 1.42 and 1 at 1.44 Å)", "C6": "1 O at 1.24 Å, 1 N at 1.37 Å and 1 C at 1.47 Å", "H1 and H10": "1 N at 1.03 Å, facing 1 O at 1.77 to 1.92 Å (N–H···O 135 to 175°)", "H2, H3, H4, H5, H6, H7, H8 and H9": "1 C at 1.08 to 1.09 Å", "O1 and O2": "1 N at 1.23 Å", "O3": "1 C at 1.24 Å", "N1": "2 O at 1.23 Å (123° apart) and 1 C at 1.45 Å", "N2": "1 N at 1.31 Å and 1 C at 1.31 Å (N–N–C 117°)", "N3": "1 H at 1.03 Å, 1 N at 1.31 Å and 1 C at 1.39 Å (N–N–C 122°)", "N4": "1 H at 1.03 Å and 2 C at 1.37 and 1.38 Å (C–N–C 111°)"}, "lowest_mixture_of_other_formulas": [{"formula": "NH4CH2O2N", "space_group": "Ibam", "share_of_atoms": 0.532, "formation_energy_eV_per_atom": -0.731, "structure_is_from": "the Materials Project"}, {"formula": "C", "share_of_atoms": 0.387}, {"formula": "C3H6N6", "space_group": "P2_1/c", "share_of_atoms": 0.081, "formation_energy_eV_per_atom": -0.23}], "energy_above_that_mixture_meV_per_atom": 334}, "structure": {"cell": {"a": 5.696, "b": 9.453, "c": 12.039, "alpha": 111.35, "beta": 96.89, "gamma": 99.52}, "sites": [["C", "2i", 0.0385, 0.2196, 0.2158], ["C", "2i", 0.0819, 0.1908, 0.4238], ["C", "2i", 0.1318, 0.1738, 0.3053], ["C", "2i", 0.1425, 0.1854, 0.1127], ["C", "2i", 0.2419, 0.6508, 0.3447], ["C", "2i", 0.2419, 0.1104, 0.4719], ["C", "2i", 0.2464, 0.657, 0.2308], ["C", "2i", 0.3201, 0.0917, 0.2879], ["C", "2i", 0.3356, 0.1111, 0.0982], ["C", "2i", 0.3947, 0.5747, 0.3896], ["C", "2i", 0.4103, 0.5907, 0.1636], ["C", "2i", 0.4254, 0.061, 0.186], ["C", "2i", 0.433, 0.4831, 0.7916], ["C", "2i", 0.4434, 0.4916, 0.6791], ["H", "2i", 0.0275, 0.2212, 0.6258], ["H", "2i", 0.1077, 0.7197, 0.7759], ["H", "2i", 0.1241, 0.714, 0.1953], ["H", "2i", 0.3046, 0.5343, 0.8441], ["H", "2i", 0.3232, 0.5504, 0.6443], ["H", "2i", 0.3856, 0.5701, 0.4775], ["H", "2i", 0.4126, 0.0952, 0.0181], ["H", "2i", 0.4153, 0.5984, 0.0763], ["H", "2i", 0.4281, 1.0001, 0.8239], ["H", "2i", 0.5128, -0.0039, 0.3969], ["O", "2i", 0.1309, 0.7134, 0.975], ["O", "2i", 0.1451, 0.2021, 0.9264], ["O", "2i", 0.2544, 0.0946, 0.5703], ["N", "2i", 0.0471, 0.2281, 0.0155], ["N", "2i", 0.0718, 0.7334, 0.5213], ["N", "2i", 0.0845, 0.7269, 0.4119], ["N", "2i", 0.378, 0.0535, 0.3862]], "relaxed_in": "r²SCAN+rVV10", "before_relaxation": {"source": "a measured one from the Crystallography Open Database", "space_group": "P-1", "cell": {"a": 5.75, "b": 9.719, "c": 12.198, "alpha": 111.2, "beta": 96.76, "gamma": 98.5}, "sites": [["C", "2i", 0.0399, 0.2204, 0.219], ["C", "2i", 0.0839, 0.1903, 0.4243], ["C", "2i", 0.1329, 0.1738, 0.3069], ["C", "2i", 0.1412, 0.1852, 0.1168], ["C", "2i", 0.2392, 0.6533, 0.3454], ["C", "2i", 0.2444, 0.11, 0.4714], ["C", "2i", 0.2453, 0.6585, 0.233], ["C", "2i", 0.3188, 0.0922, 0.2884], ["C", "2i", 0.3299, 0.1097, 0.1001], ["C", "2i", 0.3893, 0.5776, 0.3897], ["C", "2i", 0.4061, 0.5911, 0.1664], ["C", "2i", 0.42, 0.0601, 0.1868], ["C", "2i", 0.4403, 0.4828, 0.7897], ["C", "2i", 0.451, 0.49, 0.6789], ["H", "2i", 0.0115, 0.225, 0.6195], ["H", "2i", 0.087, 0.7263, 0.7717], ["H", "2i", 0.1397, 0.708, 0.2024], ["H", "2i", 0.3289, 0.528, 0.8354], ["H", "2i", 0.3479, 0.5418, 0.6494], ["H", "2i", 0.3827, 0.5722, 0.4656], ["H", "2i", 0.3968, 0.0921, 0.0299], ["H", "2i", 0.4117, 0.5953, 0.0901], ["H", "2i", 0.4538, 0.9938, 0.8233], ["H", "2i", 0.4867, 0.001, 0.3923], ["O", "2i", 0.1312, 0.7134, 0.9692], ["O", "2i", 0.1453, 0.2063, 0.9336], ["O", "2i", 0.2565, 0.0947, 0.5686], ["N", "2i", 0.0464, 0.2301, 0.0211], ["N", "2i", 0.0691, 0.7351, 0.521], ["N", "2i", 0.0816, 0.7295, 0.4121], ["N", "2i", 0.3779, 0.054, 0.3862]]}}, "measured": ["Measured at 200 K: a = 5.750 Å, b = 9.719 Å, c = 12.198 Å, α = 111.20°, β = 96.76° and γ = 98.50° (Velasques et al., Acta Crystallographica E, 2017; COD 2242012). The relaxed volume is 5.5% smaller. In the measured cell, the relaxed fractional coordinates put every atom but H within 0.09 Å of its measured place, and every H within 0.19 Å. A measured place of H is often rough, above all where it was found with X-rays, which hardly see H and put it too near the atom that it is bonded to."], "notes_on_the_results": {"notes": ["DFT reaches this structure both by itself and after a learned potential has taken the relaxation's first steps. No distortion of lower symmetry was looked for, except any that an order of spins or orbitals brings, so the crystal may be unstable against one.", "Its volume ends 5% smaller than in the measured structure from which it began. The calculation leaves out thermal and zero-point expansion.", "The strongest bonds, judged by their lengths, form separate C₁₄H₁₀O₃N₄ groups, and the shortest contact between those is H–O at 1.77 Å. Between atoms other than H it is O–N at 2.80 Å.", "No moments survive from a start with parallel spins.", "The band gap is indirect, from the zone-boundary point k = (0, 0, 0.5) to the zone-boundary point k = (0.5, −0.5, 0.5). The least direct gap lies at a point near k = (0.13, −0.13, 0.39). Here k is in the reciprocal axes of the conventional cell.", "In our tests on crystals of molecules, so narrow a gap in r²SCAN+rVV10 was typically 25 to 40% narrower than HSE06's, which may itself be too narrow."]}, "run_times": {"relaxation_and_ground_state": ["The learned potential PET-MAD, first guess at the structure, which DFT may not use (62 atoms): 58 s on 4 vCPUs (AMD EPYC).", "r²SCAN+rVV10 single point, 2 runs (62 atoms, 16 k-points, spin-polarised): 15 to 16 s each on 16 vCPUs.", "r²SCAN+rVV10 relaxation, 4 runs (62 atoms): from 15 s (24 k-points, 2 steps) to 36 s (16 k-points, 13 steps) on 16 vCPUs (AMD EPYC), summing to 1.7 min.", "r²SCAN+rVV10 single point with band energies, 2 runs (62 atoms, 24 k-points): 26 s (bands at 67 k-points) and 30 s (bands at 82 k-points) on 16 vCPUs (AMD EPYC).", "Together these used 55 vCPU-minutes."]}}